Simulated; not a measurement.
{"formula": "RbBr", "space_group": "Fm-3m", "property": "the volume at which its energy is least, and the bulk modulus", "method": {"name": "AFQMC on the volume, starting from the crystal as relaxed in r²SCAN+rVV10", "program": "Our DFT code; VASP 6.6.1", "by_quantity": ["bulk modulus: AFQMC, under hydrostatic pressure; in a supercell of 8 atoms, carried to the infinite crystal by the RPA", "volume: AFQMC; in a supercell of 8 atoms, carried to the infinite crystal by the RPA"], "in_general": "Auxiliary-field quantum Monte Carlo (AFQMC), without a constraint, in a supercell of up to 168 electrons, carried to the infinite crystal by Hartree–Fock and the random-phase approximation (RPA). It takes three volumes, without vibrations. For twelve simple crystals its volumes lay 0.9% above the measurements in Goldzak et al. (2022) on average, and r²SCAN's 1.2%. Its bulk moduli missed by 2% (at most 8%), and r²SCAN's by 3%. Our DFT code does the random walk, with harder atomic datasets than a ground state's, at their own cutoff. VASP gives Hartree–Fock and the RPA. Our own scripts choose the supercells, extrapolate in the basis and the k-mesh, and add the parts.", "caveats": ["Our DFT code calculated the energy by auxiliary-field quantum Monte Carlo (AFQMC) at 36.30, 40.12 and 44.34 Å³ per atom, in a supercell of 8 atoms at one k-point, with a basis made from PBEsol's orbitals. VASP carried it to the infinite crystal by the random-phase approximation (RPA) on Hartree–Fock orbitals.", "The errors are judged from the walk's noise, and from our tests on other crystals against measurements and in larger supercells."]}, "notes": ["Our DFT code calculated the energy by auxiliary-field quantum Monte Carlo (AFQMC) at 36.30, 40.12 and 44.34 Å³ per atom, in a supercell of 8 atoms at one k-point, with a basis made from PBEsol's orbitals. VASP carried it to the infinite crystal by the random-phase approximation (RPA) on Hartree–Fock orbitals.", "The errors are judged from the walk's noise, and from our tests on other crystals against measurements and in larger supercells. The curve's shape is r²SCAN+rVV10's: the volume takes only its slope from AFQMC, and the bulk modulus its curvature too."], "structure": {"cell": {"a": 6.847}, "sites": [["Rb", "4a", 0, 0, 0], ["Br", "4b", 0.5, 0.5, 0.5]], "relaxed_in": "r²SCAN+rVV10", "starting_structure": "a measured one from the Crystallography Open Database"}, "values": {"volume_by_AFQMC_in_Å³_per_atom": 39.82, "correction_by_AFQMC_to_the_volume_in_%": -0.7, "bulk_modulus_by_AFQMC_in_GPa": 16}, "notes_on_the_results": {"notes": ["Volume by AFQMC: 39.82 ± 0.51 Å³ per atom, with the atoms at rest, which is 0.7% smaller than r²SCAN+rVV10's 40.12. That makes a = 6.830 ± 0.029 Å. The difference is no more than the error, so it doesn't settle which volume is the larger.", "Bulk modulus by AFQMC: 16 ± 2 GPa, at that volume. On the same path r²SCAN+rVV10 gives 16 GPa, at its own volume.", "From the smallest volume to the largest, AFQMC's energy changes by 2 meV per atom, and r²SCAN+rVV10's by −4. Of AFQMC's, Hartree–Fock gives −133, the RPA's correlation 114 and the walk 21.", "Found in the same way, and set against r²SCAN+rVV10's, the volume with Hartree–Fock alone is far over 5% larger, and with the RPA on Hartree–Fock orbitals it is about 2% larger."], "on_the_method": {"uncertainty_of_the_calculation": {"bulk modulus": "2.0 GPa", "volume": "0.51 Å³ per atom"}}}, "run_times": {"this_calculation": ["Our DFT code, PBEsol ground state (2 atoms, 4×4×4 k-mesh): 1 s on 4 vCPUs (Intel Xeon).", "Our DFT code, r²SCAN+rVV10 relaxation in a fixed cell, 3 runs (2 atoms, 8×8×8 k-mesh, 1 step): 4 s each on 4 vCPUs (Intel Xeon), summing to 12 s.", "Our DFT code, free-projection AFQMC energy with its PBEsol orbitals, 3 runs (8 atoms, 1 k-point, 56 correlated electrons, 182 orbitals): from 4.5 min (statistical error of 0.7 meV per atom) to 18 min (statistical error of 0.6 meV per atom) on 32 vCPUs (Intel Xeon), summing to 27 min."]}}